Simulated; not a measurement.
{"material": "Yb₃Si₅ on AlN(000-1)", "family": "contacts to nitride semiconductors", "design": {"semiconductor": "AlN", "face": "(000-1)", "contact": "Yb3Si5"}, "name": "Yb₃Si₅ on AlN(000-1)", "semiconductor": "AlN", "semiconductor_face": "(000-1)", "contact": "Yb3Si5", "contact_structure": "AlB₂ type with ordered vacancies", "contact_space_group": "P-62m", "spin": "none, so any magnetic order is left out", "terminating_element": null, "segregated_element": null, "method": "Periodic cells of alternating semiconductor and contact, each with two interfaces and its own orientation of the contact, which takes the strain. The learned potential PET-MAD chose each cell's endings and arrangement. Our DFT code then relaxed all but the semiconductor's middle in r²SCAN (PAW, 480 eV). A barrier joins r²SCAN's Fermi level to the bulk's HSE06 band edges through the electrostatic potential in that middle, with spin–orbit coupling in the valence edge. It is the named face's, and the interface energy is the mean of that face's and the opposite one's. The interface energy is against the bulk semiconductor and the strained contact, whose strain energy is r²SCAN's, at the chemical potentials given, which are in the middle of any range that is left free, and against the pure element for any added atoms. What any stress in that crystal adds to their difference is taken out. The comparison with measurements doesn't test that strain energy. The interface energy with no reservoir has each cell at the potentials that favour it least, of those that the two crystals allow. A relaxation has settled once its forces are under 0.12 eV/Å and the next step promises under 0.03 eV, or once they are under 0.35 eV/Å and two steps have gained under 0.03 eV.", "check_against_measurements": {"summary": "This method failed its comparison with measurements on such contacts. Against published electron barriers of 13 contacts on GaN and AlN, it was 1.16 eV off (root mean square), though studies of n-type and p-type layers differ by more than that among themselves. Within one study, the difference between two contacts was 1.00 eV off, which is worse than the 0.42 eV of predicting none. AlGaN₂, BN, most compounds and interface energies are unchecked. That comparison came before the search was made to favour stoichiometric faces, and a rerun of most of its cases was still worse than predicting none. The calculated gaps of GaN and AlN are 3.15 and 5.61 eV, against a measured 3.43 (Liu et al., MRS Proceedings) and 6.02 (Physical Review B 82, 075208, 2010). So these values are this method's, and aren't known to be a real contact's.", "properties": {}}, "notes": ["on this polar face the barrier is rough, as the potential's slope in the semiconductor's middle is followed in a straight line to the face", "every interface is clean and at 0 K; the search lets the outer 3 to 4 Å of each crystal mix, which for a reactive metal can take up most or all of the contact, as that may be only 11 Å thick", "the search is short and can miss the lowest arrangement, and the barriers have no image lowering or band bending", "the k-mesh is shifted to leave out the zone's centre, so states at a band's very edge aren't sampled; a negative barrier means that the Fermi level lies in the band, and its size is rough", "VASP supplied the band edges' small steps from the k-mesh to the true extrema, and the spin–orbit shift", "in choosing the cells, any more or less N than a stoichiometric face has was priced at whichever end of the semiconductor's range of chemical potentials favours it least", "the search could add or remove outer atoms, so the element that meets the contact needn't be the one that usually ends this face"], "electron_barrier_eV": 2.54, "hole_barrier_eV": 3.07, "hse06_band_gap_eV": 5.61, "interface_energy_J_per_m2": 1.65, "interface_energy_with_no_reservoir_J_per_m2": 1.71, "values_are": "means over the cells", "cells_without_a_result": 0, "barrier_standard_error_eV": 0.19, "barrier_standard_error_is": "from the 0.27 eV by which such a contact's cells usually scatter", "chemical_potentials_against_the_elements_eV": {"Al": -1.63, "N": -1.63, "Yb": -0.79, "Si": -0.47}, "cells": [{"contact_face": "(10-10)", "contact_strains_percent": [6.9, -0.2], "area_angstrom2": 58.5, "formula": "Al63N63Si23Yb15", "electron_barrier_eV": 2.42, "hole_barrier_eV": 3.19, "interface_energy_J_per_m2": 1.78, "rough_electron_barrier_at_the_opposite_face_eV": 1.85, "k_mesh": [4, 4, 1], "largest_force_eV_per_angstrom": 0.123, "relaxation_settled": true, "thickest_mixed_layer_angstrom": 0.0, "contact_atoms": 38, "contact_atoms_over_3.6_angstrom_from_the_semiconductors": 26, "structure_from_the_learned_potential": {"lattice_angstrom": [[6.212, 5.38, 0.0], [-7.765, 2.69, 0.0], [4.92, 0.748, 37.622]], "species": ["Si", "Si", "Yb", "Yb", "Yb", "Yb", "Si", "Si", "Si", "Si", "Al", "Al", "Al", "Al", "Al", "Al", "N", "N", "N", "N", "N", "Al", "N", "N", "Al", "Al", "Al", "Al", "Al", "Al", "Al", "N", "N", "N", "N", "N", "N", "N", "Al", "Al", "Al", "Al", "Al", "Al", "Al", "N", "N", "N", "N", "N", "N", "N", "Al", "Al", "Al", "Al", "Al", "Al", "Al", "N", "N", "N", "N", "N", "N", "N", "Al", "Al", "Al", "Al", "Al", "Al", "Al", "N", "N", "N", "N", "N", "N", "N", "Al", "Al", "Al", "Al", "Al", "Al", "Al", "N", "N", "N", "N", "N", "N", "N", "Al", "Al", "Al", "Al", "Al", "Al", "Al", "N", "N", "N", "N", "N", "N", "N", "Al", "Al", "Al", "Al", "Al", "Al", "Al", "N", "N", "N", "N", "N", "N", "N", "Al", "Al", "Al", "Al", "Al", "Al", "Al", "N", "N", "N", "N", "N", "N", "N", "Si", "Si", "Si", "Yb", "Yb", "Yb", "Si", "Si", "Si", "Yb", "Yb", "Si", "Yb", "Yb", "Si", "Si", "Si", "Si", "Yb", "Yb", "Si", "Si", "Si", "Si", "Yb", "Yb", "Si", "Si"], "cartesian_positions_angstrom": [[-2.344, 5.195, -14.768], [-5.463, 2.432, -14.735], [5.432, 5.677, -14.655], [2.194, 2.928, -14.644], [-3.017, 2.896, -13.025], [0.013, 5.509, -12.828], [3.072, 5.228, -12.839], [-3.21, 6.112, -12.756], [-6.124, 3.201, -12.545], [0.083, 2.378, -12.436], [3.099, 5.352, -10.365], [-3.096, 5.393, -10.34], [-7.721, 2.71, -10.318], [1.484, 2.684, -10.285], [-4.746, 2.702, -10.249], [-1.41, 2.618, -10.246], [-3.07, 3.541, -9.856], [3.077, 3.547, -9.72], [-1.542, 0.833, -9.687], [-1.564, 6.301, -9.665], [1.578, 6.295, -9.652], [0.004, 5.378, -9.454], [-6.229, 3.604, -9.579], [0.01, 3.57, -9.5], [-3.093, 3.587, -7.812], [3.086, 3.569, -7.793], [-1.553, 0.877, -7.77], [-1.643, 6.344, -7.698], [-6.209, 3.59, -7.701], [1.656, 6.328, -7.69], [0.004, 3.497, -7.615], [0.0, 5.408, -7.326], [-3.125, 5.361, -7.205], [-4.629, 2.717, -7.178], [-1.591, 2.665, -7.174], [3.131, 5.349, -7.172], [-0.007, 0.027, -7.142], [1.58, 2.678, -7.123], [-4.649, 2.702, -5.253], [-3.115, 5.368, -5.268], [-1.577, 2.679, -5.252], [-0.001, 5.392, -5.278], [-0.003, 0.013, -5.237], [1.573, 2.687, -5.23], [3.12, 5.365, -5.255], [-6.208, 3.582, -4.685], [3.117, 3.584, -4.68], [-3.107, 3.589, -4.684], [-1.553, 6.271, -4.723], [-1.557, 0.896, -4.68], [-0.006, 3.594, -4.734], [1.552, 6.272, -4.726], [-6.212, 3.586, -2.781], [3.106, 3.586, -2.781], [-3.106, 3.586, -2.781], [-1.553, 6.276, -2.781], [-1.553, 0.897, -2.781], [0.0, 3.586, -2.781], [1.553, 6.276, -2.781], [-4.659, 2.69, -2.193], [-3.106, 5.38, -2.193], [-1.553, 2.69, -2.193], [0.0, 5.38, -2.193], [0.0, 0.0, -2.193], [1.553, 2.69, -2.193], [3.106, 5.38, -2.193], [-4.659, 2.69, -0.294], [-3.106, 5.38, -0.294], [-1.553, 2.69, -0.294], [0.0, 5.38, -0.294], [0.0, 0.0, -0.294], [1.553, 2.69, -0.294], [3.106, 5.38, -0.294], [-6.212, 3.586, 0.294], [3.106, 3.586, 0.294], [-3.106, 3.586, 0.294], [-1.553, 6.276, 0.294], [-1.553, 0.897, 0.294], [0.0, 3.586, 0.294], [1.553, 6.276, 0.294], [-6.212, 3.586, 2.193], [3.106, 3.586, 2.193], [-3.106, 3.586, 2.193], [-1.553, 6.276, 2.193], [-1.553, 0.897, 2.193], [0.0, 3.586, 2.193], [1.553, 6.276, 2.193], [-4.659, 2.69, 2.781], [-3.106, 5.38, 2.781], [-1.553, 2.69, 2.781], [0.0, 5.38, 2.781], [0.0, 0.0, 2.781], [1.553, 2.69, 2.781], [3.106, 5.38, 2.781], [-4.659, 2.688, 4.68], [-3.107, 5.383, 4.678], [-1.549, 2.684, 4.673], [0.001, 5.381, 4.674], [-0.002, 0.001, 4.676], [1.555, 2.692, 4.674], [3.107, 5.378, 4.684], [-6.217, 3.59, 5.272], [3.102, 3.584, 5.288], [-3.098, 3.587, 5.265], [-1.55, 6.277, 5.279], [-1.551, 0.895, 5.291], [-0.0, 3.587, 5.276], [1.55, 6.272, 5.279], [-3.089, 3.595, 7.145], [-6.225, 3.59, 7.158], [-0.003, 3.584, 7.159], [-1.55, 6.278, 7.168], [1.561, 6.267, 7.172], [3.092, 3.598, 7.188], [-1.552, 0.883, 7.193], [-4.651, 2.705, 7.712], [-3.106, 5.383, 7.76], [-1.543, 2.693, 7.788], [3.105, 5.384, 7.787], [1.528, 2.686, 7.795], [-0.005, 5.366, 7.793], [-1.54, 8.057, 7.802], [-4.662, 2.696, 9.557], [-3.167, 5.428, 9.629], [-1.542, 2.625, 9.669], [0.056, 5.394, 9.669], [1.571, 2.649, 9.686], [0.01, 0.037, 9.705], [3.096, 5.392, 9.718], [-3.101, 3.598, 10.2], [1.55, 6.327, 10.244], [3.071, 3.593, 10.255], [-1.554, 6.247, 10.295], [-1.543, 0.88, 10.291], [-6.171, 3.568, 10.331], [0.001, 3.591, 10.409], [-2.893, 3.72, 11.979], [-1.829, 5.925, 12.079], [-0.521, 3.887, 12.13], [-5.499, 2.077, 12.208], [2.549, 3.107, 12.584], [-1.383, 0.822, 12.758], [-0.181, 3.125, 14.422], [1.226, 1.152, 14.619], [4.107, 4.124, 14.906], [-3.409, 3.651, 14.973], [-0.667, 6.128, 15.021], [1.798, 6.78, 16.753], [1.756, 3.668, 16.747], [-1.304, 1.008, 16.735], [-2.928, 5.925, 16.907], [-5.97, 3.219, 16.828], [2.533, 5.945, 18.874], [-0.562, 3.23, 18.77], [-0.584, 6.343, 18.86], [-3.639, 3.689, 18.861], [4.077, 4.153, 18.904], [1.002, 1.427, 18.857], [1.716, 6.868, 20.874], [-1.356, 4.138, 20.874], [1.742, 3.667, 20.896], [-1.308, 0.993, 20.909], [-6.021, 3.273, 20.94], [-2.94, 5.968, 20.966]]}, "structure_relaxed_in_r2scan": {"lattice_angstrom": [[6.212, 5.38, 0.0], [-7.765, 2.69, 0.0], [5.117, 0.561, 36.949]], "species": ["Si", "Si", "Yb", "Yb", "Yb", "Yb", "Si", "Si", "Si", "Si", "Al", "Al", "Al", "Al", "Al", "Al", "N", "N", "N", "N", "N", "Al", "N", "N", "Al", "Al", "Al", "Al", "Al", "Al", "Al", "N", "N", "N", "N", "N", "N", "N", "Al", "Al", "Al", "Al", "Al", "Al", "Al", "N", "N", "N", "N", "N", "N", "N", "Al", "Al", "Al", "Al", "Al", "Al", "Al", "N", "N", "N", "N", "N", "N", "N", "Al", "Al", "Al", "Al", "Al", "Al", "Al", "N", "N", "N", "N", "N", "N", "N", "Al", "Al", "Al", "Al", "Al", "Al", "Al", "N", "N", "N", "N", "N", "N", "N", "Al", "Al", "Al", "Al", "Al", "Al", "Al", "N", "N", "N", "N", "N", "N", "N", "Al", "Al", "Al", "Al", "Al", "Al", "Al", "N", "N", "N", "N", "N", "N", "N", "Al", "Al", "Al", "Al", "Al", "Al", "Al", "N", "N", "N", "N", "N", "N", "N", "Si", "Si", "Si", "Yb", "Yb", "Yb", "Si", "Si", "Si", "Yb", "Yb", "Si", "Yb", "Yb", "Si", "Si", "Si", "Si", "Yb", "Yb", "Si", "Si", "Si", "Si", "Yb", "Yb", "Si", "Si"], "cartesian_positions_angstrom": [[-2.332, 5.285, -14.726], [-5.421, 2.557, -14.742], [5.531, 5.713, -14.574], [2.31, 2.922, -14.528], [-2.991, 2.992, -13.072], [0.204, 5.504, -13.284], [3.157, 5.344, -12.832], [-3.117, 6.199, -12.715], [-6.082, 3.219, -12.567], [0.077, 2.488, -12.444], [3.109, 5.363, -10.362], [-3.104, 5.405, -10.355], [-7.727, 2.715, -10.357], [1.48, 2.686, -10.304], [-4.747, 2.708, -10.302], [-1.41, 2.634, -10.298], [-3.075, 3.547, -9.842], [3.073, 3.555, -9.709], [-1.537, 0.854, -9.682], [-1.567, 6.305, -9.655], [1.563, 6.296, -9.667], [-0.008, 5.37, -9.878], [-6.226, 3.605, -9.591], [0.004, 3.596, -9.509], [-3.095, 3.58, -7.844], [3.088, 3.572, -7.806], [-1.548, 0.881, -7.787], [-1.586, 6.312, -7.741], [-6.215, 3.592, -7.729], [1.59, 6.297, -7.745], [0.002, 3.562, -7.657], [-0.001, 5.405, -7.2], [-3.114, 5.364, -7.206], [-4.636, 2.703, -7.182], [-1.578, 2.675, -7.172], [3.113, 5.363, -7.181], [-0.006, 0.011, -7.142], [1.565, 2.686, -7.126], [-4.649, 2.695, -5.276], [-3.112, 5.371, -5.288], [-1.571, 2.683, -5.27], [-0.0, 5.392, -5.273], [-0.005, 0.005, -5.255], [1.563, 2.689, -5.247], [3.111, 5.371, -5.278], [-6.208, 3.581, -4.677], [3.114, 3.586, -4.676], [-3.107, 3.59, -4.677], [-1.559, 6.273, -4.69], [-1.558, 0.897, -4.675], [-0.007, 3.59, -4.696], [1.557, 6.277, -4.692], [-6.212, 3.586, -2.781], [3.106, 3.586, -2.781], [-3.106, 3.586, -2.781], [-1.553, 6.276, -2.781], [-1.553, 0.897, -2.781], [0.0, 3.586, -2.781], [1.553, 6.276, -2.781], [-4.659, 2.69, -2.193], [-3.106, 5.38, -2.193], [-1.553, 2.69, -2.193], [0.0, 5.38, -2.193], [0.0, 0.0, -2.193], [1.553, 2.69, -2.193], [3.106, 5.38, -2.193], [-4.659, 2.69, -0.294], [-3.106, 5.38, -0.294], [-1.553, 2.69, -0.294], [0.0, 5.38, -0.294], [0.0, 0.0, -0.294], [1.553, 2.69, -0.294], [3.106, 5.38, -0.294], [-6.212, 3.586, 0.294], [3.106, 3.586, 0.294], [-3.106, 3.586, 0.294], [-1.553, 6.276, 0.294], [-1.553, 0.897, 0.294], [0.0, 3.586, 0.294], [1.553, 6.276, 0.294], [-6.212, 3.586, 2.193], [3.106, 3.586, 2.193], [-3.106, 3.586, 2.193], [-1.553, 6.276, 2.193], [-1.553, 0.897, 2.193], [0.0, 3.586, 2.193], [1.553, 6.276, 2.193], [-4.659, 2.69, 2.781], [-3.106, 5.38, 2.781], [-1.553, 2.69, 2.781], [0.0, 5.38, 2.781], [0.0, 0.0, 2.781], [1.553, 2.69, 2.781], [3.106, 5.38, 2.781], [-4.66, 2.689, 4.688], [-3.11, 5.384, 4.686], [-1.551, 2.684, 4.681], [-0.001, 5.38, 4.681], [-0.004, 0.001, 4.682], [1.552, 2.692, 4.68], [3.105, 5.377, 4.687], [-6.219, 3.591, 5.262], [3.099, 3.586, 5.28], [-3.099, 3.588, 5.257], [-1.552, 6.278, 5.268], [-1.554, 0.894, 5.28], [-0.002, 3.586, 5.266], [1.552, 6.272, 5.266], [-3.088, 3.596, 7.15], [-6.23, 3.592, 7.16], [-0.004, 3.583, 7.163], [-1.552, 6.279, 7.17], [1.561, 6.264, 7.171], [3.087, 3.599, 7.194], [-1.556, 0.882, 7.194], [-4.655, 2.702, 7.679], [-3.112, 5.388, 7.735], [-1.544, 2.688, 7.764], [3.104, 5.385, 7.783], [1.527, 2.684, 7.782], [-0.003, 5.37, 7.759], [-1.546, 8.059, 7.782], [-4.655, 2.698, 9.531], [-3.166, 5.427, 9.624], [-1.542, 2.63, 9.667], [0.046, 5.397, 9.655], [1.557, 2.651, 9.696], [-0.0, 0.021, 9.705], [3.093, 5.396, 9.748], [-3.103, 3.598, 10.133], [1.539, 6.341, 10.225], [3.066, 3.586, 10.25], [-1.558, 6.241, 10.239], [-1.536, 0.885, 10.297], [-6.169, 3.55, 10.293], [-0.01, 3.605, 10.342], [-2.89, 3.695, 11.927], [-1.843, 5.981, 12.068], [-0.52, 3.858, 12.106], [-5.526, 2.123, 12.104], [2.7, 3.103, 12.534], [-1.243, 0.923, 12.707], [-0.051, 3.164, 14.338], [1.307, 1.145, 14.387], [4.31, 4.126, 14.628], [-3.373, 3.743, 14.826], [-0.547, 6.145, 14.825], [1.994, 6.724, 16.27], [2.011, 3.596, 16.473], [-1.121, 0.904, 16.485], [-2.731, 5.878, 16.639], [-5.818, 3.168, 16.544], [2.66, 5.961, 18.406], [-0.438, 3.295, 18.222], [-0.436, 6.425, 18.493], [-3.583, 3.714, 18.516], [4.22, 4.166, 18.58], [1.129, 1.448, 18.532], [1.804, 6.94, 20.381], [-1.264, 4.208, 20.296], [1.83, 3.742, 20.278], [-1.262, 1.127, 20.227], [-5.984, 3.362, 20.703], [-2.826, 6.05, 20.681]]}}, {"contact_face": "(0001)", "contact_strains_percent": [-6.7, -6.7], "area_angstrom2": 33.4, "formula": "Al36N36Si15Yb9", "electron_barrier_eV": 2.66, "hole_barrier_eV": 2.95, "interface_energy_J_per_m2": 1.51, "rough_electron_barrier_at_the_opposite_face_eV": 2.76, "k_mesh": [6, 6, 1], "largest_force_eV_per_angstrom": 0.106, "relaxation_settled": true, "thickest_mixed_layer_angstrom": 0.0, "contact_atoms": 24, "contact_atoms_over_3.6_angstrom_from_the_semiconductors": 16, "structure_from_the_learned_potential": {"lattice_angstrom": [[6.212, 0.0, 0.0], [3.106, 5.38, 0.0], [0.983, -1.735, 36.665]], "species": ["Yb", "Yb", "Yb", "Si", "Si", "Si", "Si", "Si", "Al", "Al", "Al", "Al", "N", "N", "N", "N", "Al", "Al", "Al", "Al", "N", "N", "N", "N", "Al", "Al", "Al", "Al", "N", "N", "N", "N", "Al", "Al", "Al", "Al", "N", "N", "N", "N", "Al", "Al", "Al", "Al", "N", "N", "N", "N", "Al", "Al", "Al", "Al", "N", "N", "N", "N", "Al", "Al", "Al", "Al", "N", "N", "N", "N", "Al", "Al", "Al", "Al", "N", "N", "N", "N", "Al", "Al", "Al", "Al", "N", "N", "N", "N", "Yb", "Yb", "Yb", "Si", "Si", "Si", "Si", "Si", "Yb", "Yb", "Yb", "Si", "Si", "Si", "Si", "Si"], "cartesian_positions_angstrom": [[0.638, 0.908, -15.082], [6.676, 4.378, -15.081], [3.556, 2.797, -15.082], [3.113, 0.868, -12.765], [5.403, 2.253, -12.763], [8.564, 4.952, -12.764], [1.55, 2.69, -12.742], [4.658, 4.485, -12.715], [3.083, 0.044, -10.251], [9.293, 5.337, -10.251], [4.71, 2.688, -10.251], [7.766, 2.69, -10.219], [6.233, 3.628, -9.669], [1.507, 0.894, -9.669], [3.133, 3.548, -9.669], [4.66, 0.896, -9.651], [6.217, 3.601, -7.743], [1.538, 0.894, -7.743], [3.116, 3.575, -7.743], [4.659, 0.897, -7.736], [7.765, 2.69, -7.183], [3.099, 0.01, -7.175], [4.672, 2.691, -7.176], [3.101, 5.368, -7.176], [-0.001, -0.004, -5.262], [7.766, 2.69, -5.265], [6.21, 5.382, -5.262], [4.663, 2.69, -5.262], [4.659, 0.896, -4.689], [6.214, 3.588, -4.689], [1.55, 0.897, -4.689], [3.107, 3.583, -4.689], [4.659, 0.897, -2.781], [6.212, 3.586, -2.781], [1.553, 0.897, -2.781], [3.106, 3.586, -2.781], [0.0, 0.0, -2.193], [7.765, 2.69, -2.193], [6.212, 5.38, -2.193], [4.659, 2.69, -2.193], [0.0, 0.0, -0.294], [7.765, 2.69, -0.294], [6.212, 5.38, -0.294], [4.659, 2.69, -0.294], [4.659, 0.897, 0.294], [6.212, 3.586, 0.294], [1.553, 0.897, 0.294], [3.106, 3.586, 0.294], [4.659, 0.897, 2.193], [6.212, 3.586, 2.193], [1.553, 0.897, 2.193], [3.106, 3.586, 2.193], [0.0, 0.0, 2.781], [7.765, 2.69, 2.781], [6.212, 5.38, 2.781], [4.659, 2.69, 2.781], [-0.002, 0.002, 4.676], [7.766, 2.69, 4.673], [6.216, 5.381, 4.676], [4.66, 2.686, 4.676], [4.66, 0.896, 5.295], [6.212, 3.586, 5.272], [1.553, 0.896, 5.273], [3.106, 3.586, 5.272], [6.204, 3.591, 7.156], [3.115, 3.592, 7.157], [1.553, 0.886, 7.158], [4.66, 0.896, 7.201], [7.766, 2.69, 7.753], [4.659, 2.705, 7.773], [6.199, 5.371, 7.776], [3.119, 5.372, 7.781], [1.56, 2.689, 9.607], [4.661, 2.688, 9.664], [3.114, 0.001, 9.668], [6.204, 0.003, 9.677], [4.659, 0.898, 10.158], [6.217, 3.582, 10.388], [1.556, 0.91, 10.39], [3.1, 3.576, 10.393], [4.636, 4.535, 12.184], [7.679, 2.717, 12.318], [4.536, 1.049, 12.484], [3.344, 3.158, 14.648], [6.456, 0.535, 14.646], [5.65, 2.755, 14.648], [2.524, 0.947, 14.652], [7.146, 4.531, 14.674], [4.715, 4.542, 16.97], [4.552, 1.056, 16.949], [7.661, 2.654, 16.964], [7.163, 4.543, 19.273], [3.338, 3.153, 19.276], [6.437, 0.548, 19.273], [2.538, 0.951, 19.267], [5.646, 2.751, 19.27]]}, "structure_relaxed_in_r2scan": {"lattice_angstrom": [[6.212, 0.0, 0.0], [3.106, 5.38, 0.0], [0.909, -1.766, 35.836]], "species": ["Yb", "Yb", "Yb", "Si", "Si", "Si", "Si", "Si", "Al", "Al", "Al", "Al", "N", "N", "N", "N", "Al", "Al", "Al", "Al", "N", "N", "N", "N", "Al", "Al", "Al", "Al", "N", "N", "N", "N", "Al", "Al", "Al", "Al", "N", "N", "N", "N", "Al", "Al", "Al", "Al", "N", "N", "N", "N", "Al", "Al", "Al", "Al", "N", "N", "N", "N", "Al", "Al", "Al", "Al", "N", "N", "N", "N", "Al", "Al", "Al", "Al", "N", "N", "N", "N", "Al", "Al", "Al", "Al", "N", "N", "N", "N", "Yb", "Yb", "Yb", "Si", "Si", "Si", "Si", "Si", "Yb", "Yb", "Yb", "Si", "Si", "Si", "Si", "Si"], "cartesian_positions_angstrom": [[0.757, 0.909, -14.943], [6.6, 4.274, -14.944], [3.488, 2.916, -14.944], [3.148, 0.88, -12.792], [5.37, 2.232, -12.791], [8.543, 4.982, -12.789], [1.542, 2.69, -12.719], [4.66, 4.495, -12.699], [3.083, 0.043, -10.286], [9.288, 5.338, -10.286], [4.706, 2.684, -10.286], [7.762, 2.689, -10.235], [6.228, 3.627, -9.667], [1.506, 0.891, -9.667], [3.131, 3.549, -9.668], [4.657, 0.895, -9.647], [6.214, 3.601, -7.766], [1.536, 0.892, -7.765], [3.116, 3.575, -7.766], [4.657, 0.896, -7.758], [7.763, 2.689, -7.177], [3.097, 0.009, -7.167], [4.67, 2.69, -7.167], [3.1, 5.368, -7.167], [-0.002, -0.004, -5.27], [7.764, 2.69, -5.275], [6.209, 5.382, -5.27], [4.662, 2.69, -5.271], [4.658, 0.896, -4.679], [6.213, 3.588, -4.679], [1.549, 0.897, -4.679], [3.106, 3.583, -4.679], [4.659, 0.897, -2.781], [6.212, 3.586, -2.781], [1.553, 0.897, -2.781], [3.106, 3.586, -2.781], [0.0, 0.0, -2.193], [7.765, 2.69, -2.193], [6.212, 5.38, -2.193], [4.659, 2.69, -2.193], [0.0, 0.0, -0.294], [7.765, 2.69, -0.294], [6.212, 5.38, -0.294], [4.659, 2.69, -0.294], [4.659, 0.897, 0.294], [6.212, 3.586, 0.294], [1.553, 0.897, 0.294], [3.106, 3.586, 0.294], [4.659, 0.897, 2.193], [6.212, 3.586, 2.193], [1.553, 0.897, 2.193], [3.106, 3.586, 2.193], [0.0, 0.0, 2.781], [7.765, 2.69, 2.781], [6.212, 5.38, 2.781], [4.659, 2.69, 2.781], [0.005, 0.004, 4.685], [7.773, 2.692, 4.682], [6.222, 5.383, 4.685], [4.667, 2.689, 4.686], [4.667, 0.898, 5.285], [6.222, 3.588, 5.268], [1.561, 0.899, 5.27], [3.114, 3.589, 5.268], [6.222, 3.594, 7.167], [3.13, 3.597, 7.168], [1.567, 0.891, 7.17], [4.675, 0.899, 7.203], [7.784, 2.694, 7.748], [4.676, 2.704, 7.757], [6.218, 5.377, 7.764], [3.132, 5.378, 7.772], [1.595, 2.701, 9.621], [4.687, 2.69, 9.664], [3.132, 0.002, 9.674], [6.219, 0.013, 9.692], [4.676, 0.905, 10.185], [6.238, 3.587, 10.342], [1.58, 0.909, 10.357], [3.135, 3.586, 10.351], [4.616, 4.497, 12.148], [7.55, 2.618, 12.321], [4.402, 1.09, 12.424], [3.225, 3.178, 14.466], [6.323, 0.452, 14.44], [5.568, 2.742, 14.421], [2.434, 0.912, 14.438], [7.156, 4.519, 14.486], [4.723, 4.516, 16.613], [4.421, 1.115, 16.6], [7.522, 2.544, 16.608], [7.143, 4.525, 18.766], [3.215, 3.195, 18.771], [6.323, 0.464, 18.766], [2.452, 0.933, 18.737], [5.562, 2.731, 18.755]]}}], "notes_on_the_results": {"notes": ["the search could add or remove atoms at the chemical potentials given, as if from a reservoir, and the interface energy includes what that gained; had the two crystals been their only source, with pure elements left over, the same cells would give 1.71 J/m², or less if those elements reacted in turn", "the learned potential has this contact's own cell up to 6% from r²SCAN's, so its choice of cells is less sure"]}, "run_times": ["structure search with the learned potential PET-MAD, 2 runs (96 to 164 atoms): 617 to 960 s each on 16 vCPUs (AMD EPYC).", "r²SCAN relaxation in our DFT code, 2 runs (96 to 164 atoms): 2,732 to 3,324 s each on 16 vCPUs (AMD EPYC, Intel Xeon).", "r²SCAN single point in our DFT code, 2 runs (96 to 164 atoms): 536 to 1,479 s each on 16 vCPUs (AMD EPYC).", "r²SCAN relaxation of the bulk contact, strained and unstrained, in our DFT code, 2 runs (8 atoms): 308 to 474 s each on 4 vCPUs (Intel Xeon)."]}